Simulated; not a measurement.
{"formula": "Ca7RhN6", "space_group": "Ibam", "property": "refractive index and optical absorption", "method": {"name": "r²SCAN by independent particles, moved to HSE06's gap, without excitons, local fields, phonons or spin–orbit coupling", "program": "dft", "known_error": "We have no test on magnets, and in our tests on 54 other crystals with direct gaps over 1.2 eV, it missed the refractive index measured below the gap by 3% on average."}, "notes": ["The onsets share the error of HSE06's gap. In our one test on a magnet of a 4d or 5d metal HSE06's gap was about 2 eV wider than the measured one, and in 44 magnetic insulators of 3d metals it missed by 0.7 eV on average.", "The remaining notes are on the crystal's structure and ground state.", "r²SCAN can choose the wrong magnetic order, or give one to a crystal that really has none."], "caution": "Some of these results are doubtful; see the notes after them.", "values": {"refractive_index_at_long_wavelengths": 2.82, "electronic_permittivity": 7.95, "refractive_index_at_589_nm": 2.6, "refractive_index_at_589_nm_by_polarisation": {"along a": 2.13, "along b": 2.83, "along c": 2.78}, "birefringence_at_long_wavelengths": 0.66, "birefringence_at_589_nm": 0.689, "abbe_number": null, "onset_of_direct_absorption_at_1_per_μm_eV": 1.31, "onset_above_band_gap_eV": 0.02, "onset_of_direct_absorption_at_10_per_μm_eV": 1.33, "direct_absorption_at_589_nm_per_μm": 11, "efficiency_of_an_ideal_solar_cell_0.5_μm_thick_by_direct_absorption_percent": 32.5}, "structure": {"cell": {"a": 6.352, "b": 11.639, "c": 12.138}, "sites": [["Ca", "4a", 0, 0, 0.25], ["Ca", "8j", 0.2215, 0.0485, 0], ["Ca", "16k", 0.127, 0.2819, 0.1312], ["Rh", "4b", 0.5, 0, 0.25], ["N", "8j", 0.1108, 0.8504, 0], ["N", "16k", 0.2027, 0.3832, 0.3064]], "relaxed_in": "r²SCAN", "starting_structure": "a calculated one from the Materials Project"}, "ground_state": {"method": "r²SCAN", "program": "dft", "energy_above_hull_meV_per_atom": 88, "magnetic_order": "antiferromagnetic"}, "notes_on_the_results": {"notes": ["Every transition is moved up by 0.89 eV, which makes the least direct gap 1.31 eV, as in HSE06. The band gap in HSE06 is 1.29 eV, and without phonons nothing is absorbed between the two.", "The transition across r²SCAN's least direct gap is weak: its Kane energy 2|p|²/m is 0.07 eV, as a mean over polarisations (0.18 along a, 0.03 along b and 0.00 along c). The first transition at that point whose mean Kane energy is 1 eV or more lies 3.06 eV higher. But absorption is strong just above that gap, so the transition across the least direct gap doesn't describe the edge.", "The polarisations' onsets lie close together: their spread, from where one reaches 1 per μm to where all do, is 0.05 eV.", "Up to 8 eV, the mean ε₂, smoothed by 0.1 eV, has peaks of 5.3 at 1.8 eV, 4.3 at 2.8 eV and 7.8 at 5.0 eV.", "Light of 589 nm lies above the direct gap, so the index there is the real part of a complex one, which we haven't tested and which can change fast with the wavelength. The mean index doesn't rise from 656 nm to 486, where it is 2.82 and 2.51, so it has no Abbe number.", "Sunlight (AM1.5G) offers 36.2 mA/cm² above the band gap of 1.29 eV, of which a film 500 nm thick on a mirror, with no reflection at its front, absorbs 35.7. With only the radiative loss of a perfect absorber with that gap, a film's efficiency would be 32.5%. That is as uncertain as the absorption near the edge.", "The shift exceeds the gap that it corrects, so the strength of the absorption near the edge is uncertain. Where that absorption is strong, the index is uncertain too, even at long wavelengths. In a magnet one shift for all transitions is crude, and those within an ion's own shell, which colour many such crystals, are missing. Its magnetic order, with its orbitals, has less symmetry than the given structure, and so adds to any difference between polarisations. Domains, or warmth, would average that part out.", "The order of its spins splits polarisations that the given structure makes alike, so the spread of the onsets is unsure, and the birefringence may owe something to that order.", "HSE06 can hold up moments and open a false gap in a compound of a 4d or 5d metal that is really a metal, as many ruthenates and molybdates are.", "The remaining notes are on the crystal's structure and ground state.", "Without a U, the gap in r²SCAN of a compound with moments on an open d shell can be several times too narrow.", "The ground state leaves out spin–orbit coupling, which is strong on Rh, and can change or remove the moments, and with them the order and any gap."]}, "run_times": {"this_property": ["HSE06 single point with band energies (56 atoms, 9 k-points, bands at 8 k-points, spin-polarised): 1.7 min on 32 vCPUs (AMD EPYC).", "r²SCAN single point with independent-particle optics (56 atoms, 45 k-points, 577 bands, k·p interpolation between the k-points, spin-polarised): 6.4 min on 16 vCPUs (AMD EPYC).", "r²SCAN single point with independent-particle optics (56 atoms, 45 k-points, 1 k-point for the optics, 225 empty bands, spin-polarised): 2.1 min on 16 vCPUs (AMD EPYC).", "Together these used 3.2 vCPU-hours."]}}